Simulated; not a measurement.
{"formula": "Ca6In2O", "space_group": "Fm-3m", "property": "core-level binding energy in X-ray photoemission", "of": {"line": "Ca 2p3/2"}, "method": {"name": "HSE06 without the valence electrons' spin–orbit coupling, with a core electron lifted to the Fermi level on one atom in a supercell of 36 atoms, and the valence electrons relaxed (ΔSCF)", "program": "dft", "known_error": "In our tests without moments, this calculation in HSE06 missed 25 measured lines of B to Ti by 0.45 eV on average, mostly on the low side."}, "notes": ["The spins were started in the crystal's ferromagnetic order.", "The energies are the calculation's own, with no measured line to set their scale. In the supercell, the DFT code's search for a lower state of the electrons was off. Satellites, vibrations and surfaces are left out.", "The remaining notes are on the crystal's structure and ground state.", "r²SCAN can give a metal moments that are too large, or that the real one lacks, and can choose the wrong order."], "values": {"binding_energy_from_the_fermi_level_eV": 345.14, "counted_from": "the Fermi level"}, "structure": {"cell": {"a": 9.946}, "sites": [["Ca", "24e", 0.2406, 0, 0], ["In", "8c", 0.25, 0.25, 0.25], ["O", "4a", 0, 0, 0]], "relaxed_in": "r²SCAN", "starting_structure": "a calculated one from the Alexandria database"}, "ground_state": {"method": "r²SCAN", "program": "dft", "energy_above_hull_meV_per_atom": 46, "magnetic_order": "ferromagnetic", "kind_of_order_is_decided_in_this_method": false}, "run_times": {"this_property": ["HSE06 single point (9 atoms, 128 k-points, spin-polarised): 40 s on 16 vCPUs (AMD EPYC).", "HSE06 ΔSCF core-level binding energy from a ground state and a core-hole run (36 atoms, 32 k-points, spin-polarised): 34 min on 32 vCPUs (Intel Xeon).", "r²SCAN single point (9 atoms, 128 k-points, spin-polarised): 10 s on 4 vCPUs (AMD EPYC).", "r²SCAN ΔSCF core-level binding energy from a ground state and a core-hole run, with its SCF unconverged (36 atoms, 32 k-points, spin-polarised): 15 min on 16 vCPUs (Intel Xeon).", "Together these used 23 vCPU-hours."]}}